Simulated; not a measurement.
{"series": "Hyperfine couplings: added H atoms in amorphous InGaZnO₄ (cooled at 3 K/ps)", "what_changes": "the site", "about": "These values are gathered from the members' own records, and the series may have further members that aren't given here. A pair of members is compared in the methods that have both. The methods disagree on it if two put it in opposite orders, each by more than any stated margin, and it's otherwise too close to tell if one is within that margin. Signs are counted likewise. A percentage is null where the mean size is within the margin. Agreement between methods doesn't show that they're right.", "quantities": [{"quantity": "the standard deviation of the whole ESR pattern at charge 0 (with a neutral H atom or a hole on O), in mT", "methods_and_checks": ["Plane-wave PAW DFT in VASP 6.6.1, with the potentials In_d, Ga_d_GW, Zn, O and H, at 450 eV, in a periodic amorphous cell of about 72 metal atoms, made self-consistent at the one k-point (¼, ¼, ¼). Each run begins with a rough one in PBEsol, which in a charged cell gives a BRMIX warning, as it starts from neutral atoms. Every run is a single point at a structure that r²SCAN relaxed in our DFT code, in a cell that a learned potential had quenched. A defect's structure is a minimum from a search about one site. It needn't be the lowest there, nor its charge the stable one. The cell has one defect for about 100 O, and a uniform background cancels any charge. Its O are matched to the perfect film's by the least movement, which also names any vacant site, and a distance from the defect is from the nearest of that site and its H. r²SCAN and LAK are meta-GGAs, and HSE06 is a screened hybrid. A hyperfine coupling, as ESR or ENDOR sees it, is between the cell's one unpaired electron and a nucleus, with the atoms at rest, scalar relativity and no spin–orbit coupling. It has an isotropic (Fermi contact) part and a dipolar one, and its principal values include both. The core's polarisation is included for O, and left out for the metals. The nuclear g-factors are 5.586 for ¹H, −0.758 for ¹⁷O, 1.231 for ¹¹⁵In, 1.344 for ⁶⁹Ga and 0.350 for ⁶⁷Zn, from PySCF's table. An atom's spin is that within its own sphere, so the atoms' spins add up to less than one, and H's small sphere holds only about 37% of a neutral H atom's. The spread is the share of the atoms over which the spin lies, by the participation ratio of their spins' sizes. The pattern's standard deviation is that in field of all the ESR lines together, resolved splittings included, from the couplings of all the cell's In, Ga and H, taken as those isotopes, over all directions, at a g of 2 and in a much greater field. It isn't one line's width, and where one nucleus gives most of it, ESR may see separate lines. In, Ga and Zn count as bonded to O within 2.65, 2.35 and 2.5 Å, and to H within 2.45, 2.2 and 2.25, and H to O within 1.3. Such a form is almost never the stable one, and many sites have none. Of about 2,100, 99% lay over the mean of the two neighbouring charges in HSE06, and a neutral H atom by 1.7 to 3.2 eV. In eight small radicals in r²SCAN, each element's largest principal values were on average within 3% of those of PySCF with all electrons. In another, whose spin lies in a p orbital of O, r²SCAN's isotropic part there was 50% too large, and HSE06's 4%. At a Zn with spin in its d shell, the core's term that is left out can exceed the isotropic coupling. In six defects' cells in r²SCAN, four k-points moved the largest isotropic coupling by at most 3%, though in three the gap closed, so a larger cell, which wasn't tried, might not hold the electron so. LAK's and HSE06's values are at r²SCAN's structure, and would differ at their own. No second code has repeated a film. Against the largest principal values at ten nuclei, of interstitial Zn in ZnSe, H in CaF₂, muonium in MgO and the radicals ZnH, GaO and InO, HSE06's median miss was 5%, with eight within 30%, which passes our bars of 15% and three quarters. r²SCAN's was 5%, and LAK's 6%. But the only Ga and In among them, in GaO and InO, were 46 and 68% too small in HSE06, 30 and 44% in r²SCAN, and 10 and 12% in LAK. We found no measured coupling of a vacancy, or in a film."], "members": [{"member": "cell 1, site 120"}, {"member": "cell 2, site 106"}, {"member": "cell 2, site 90", "note": "Its form relaxes to another structure in HSE06, and ionises.", "r²SCAN": 15.7, "HSE06": 17.3}, {"member": "cell 3, site 115", "note": "Its form relaxes to another structure in HSE06, and ionises.", "r²SCAN": 31.6, "LAK": 28.7, "HSE06": 30.2}, {"member": "cell 4, site 108", "note": "Its form relaxes to another structure in HSE06, and ionises.", "r²SCAN": 20.5, "LAK": 20.6, "HSE06": 21.6}, {"member": "cell 4, site 151", "note": "Its form relaxes to another structure in HSE06, and ionises."}, {"member": "cell 4, site 98"}, {"member": "cell 5, site 112"}, {"member": "cell 5, site 127", "note": "Its form relaxes to another structure in HSE06, and ionises."}, {"member": "cell 6, site 120", "r²SCAN": 16.4, "LAK": 16.3}, {"member": "cell 6, site 91"}, {"member": "cell 7, site 105", "note": "Its form relaxes to another structure in HSE06, and ionises."}, {"member": "cell 8, site 156", "note": "Its form relaxes to another structure in HSE06, and ionises.", "r²SCAN": 16.0, "LAK": 16.1}]}, {"quantity": "¹H's isotropic coupling at an H that isn't a hydroxyl's at charge 0 (with a neutral H atom or a hole on O), in MHz", "methods_and_checks": ["Plane-wave PAW DFT in VASP 6.6.1, with the potentials In_d, Ga_d_GW, Zn, O and H, at 450 eV, in a periodic amorphous cell of about 72 metal atoms, made self-consistent at the one k-point (¼, ¼, ¼). Each run begins with a rough one in PBEsol, which in a charged cell gives a BRMIX warning, as it starts from neutral atoms. Every run is a single point at a structure that r²SCAN relaxed in our DFT code, in a cell that a learned potential had quenched. A defect's structure is a minimum from a search about one site. It needn't be the lowest there, nor its charge the stable one. The cell has one defect for about 100 O, and a uniform background cancels any charge. Its O are matched to the perfect film's by the least movement, which also names any vacant site, and a distance from the defect is from the nearest of that site and its H. r²SCAN and LAK are meta-GGAs, and HSE06 is a screened hybrid. A hyperfine coupling, as ESR or ENDOR sees it, is between the cell's one unpaired electron and a nucleus, with the atoms at rest, scalar relativity and no spin–orbit coupling. It has an isotropic (Fermi contact) part and a dipolar one, and its principal values include both. The core's polarisation is included for O, and left out for the metals. The nuclear g-factors are 5.586 for ¹H, −0.758 for ¹⁷O, 1.231 for ¹¹⁵In, 1.344 for ⁶⁹Ga and 0.350 for ⁶⁷Zn, from PySCF's table. An atom's spin is that within its own sphere, so the atoms' spins add up to less than one, and H's small sphere holds only about 37% of a neutral H atom's. The spread is the share of the atoms over which the spin lies, by the participation ratio of their spins' sizes. The pattern's standard deviation is that in field of all the ESR lines together, resolved splittings included, from the couplings of all the cell's In, Ga and H, taken as those isotopes, over all directions, at a g of 2 and in a much greater field. It isn't one line's width, and where one nucleus gives most of it, ESR may see separate lines. In, Ga and Zn count as bonded to O within 2.65, 2.35 and 2.5 Å, and to H within 2.45, 2.2 and 2.25, and H to O within 1.3. Such a form is almost never the stable one, and many sites have none. Of about 2,100, 99% lay over the mean of the two neighbouring charges in HSE06, and a neutral H atom by 1.7 to 3.2 eV. In eight small radicals in r²SCAN, each element's largest principal values were on average within 3% of those of PySCF with all electrons. In another, whose spin lies in a p orbital of O, r²SCAN's isotropic part there was 50% too large, and HSE06's 4%. At a Zn with spin in its d shell, the core's term that is left out can exceed the isotropic coupling. In six defects' cells in r²SCAN, four k-points moved the largest isotropic coupling by at most 3%, though in three the gap closed, so a larger cell, which wasn't tried, might not hold the electron so. LAK's and HSE06's values are at r²SCAN's structure, and would differ at their own. No second code has repeated a film. Against the largest principal values at ten nuclei, of interstitial Zn in ZnSe, H in CaF₂, muonium in MgO and the radicals ZnH, GaO and InO, HSE06's median miss was 5%, with eight within 30%, which passes our bars of 15% and three quarters. r²SCAN's was 5%, and LAK's 6%. But the only Ga and In among them, in GaO and InO, were 46 and 68% too small in HSE06, 30 and 44% in r²SCAN, and 10 and 12% in LAK. We found no measured coupling of a vacancy, or in a film."], "members": [{"note": "Its form relaxes to another structure in HSE06, and ionises.", "r²SCAN": 779.0, "LAK": 766.0, "HSE06": 870.0}, {"note": "Its form relaxes to another structure in HSE06, and ionises.", "r²SCAN": 1087.0, "LAK": 1082.0, "HSE06": 1121.0}, {"note": "Its form relaxes to another structure in HSE06, and ionises.", "r²SCAN": 1056.0, "LAK": 1056.0, "HSE06": 1112.0}, {"note": "Its form relaxes to another structure in HSE06, and ionises."}, {"r²SCAN": 674.0, "LAK": 659.0, "HSE06": 779.0}, {"note": "Its form relaxes to another structure in HSE06, and ionises.", "r²SCAN": 681.0, "LAK": 672.0, "HSE06": 767.0}, {"r²SCAN": 882.0, "LAK": 876.0, "HSE06": 965.0}, {"r²SCAN": 1157.0, "LAK": 1157.0, "HSE06": 1210.0}, {"note": "Its form relaxes to another structure in HSE06, and ionises.", "r²SCAN": 971.0, "LAK": 962.0, "HSE06": 1036.0}, {"note": "Its form relaxes to another structure in HSE06, and ionises.", "r²SCAN": 807.0, "LAK": 788.0, "HSE06": 901.0}]}, {"quantity": "⁶⁷Zn's isotropic coupling at the metal with the most spin at charge 0 (with a neutral H atom or a hole on O), in MHz", "methods_and_checks": ["Plane-wave PAW DFT in VASP 6.6.1, with the potentials In_d, Ga_d_GW, Zn, O and H, at 450 eV, in a periodic amorphous cell of about 72 metal atoms, made self-consistent at the one k-point (¼, ¼, ¼). Each run begins with a rough one in PBEsol, which in a charged cell gives a BRMIX warning, as it starts from neutral atoms. Every run is a single point at a structure that r²SCAN relaxed in our DFT code, in a cell that a learned potential had quenched. A defect's structure is a minimum from a search about one site. It needn't be the lowest there, nor its charge the stable one. The cell has one defect for about 100 O, and a uniform background cancels any charge. Its O are matched to the perfect film's by the least movement, which also names any vacant site, and a distance from the defect is from the nearest of that site and its H. r²SCAN and LAK are meta-GGAs, and HSE06 is a screened hybrid. A hyperfine coupling, as ESR or ENDOR sees it, is between the cell's one unpaired electron and a nucleus, with the atoms at rest, scalar relativity and no spin–orbit coupling. It has an isotropic (Fermi contact) part and a dipolar one, and its principal values include both. The core's polarisation is included for O, and left out for the metals. The nuclear g-factors are 5.586 for ¹H, −0.758 for ¹⁷O, 1.231 for ¹¹⁵In, 1.344 for ⁶⁹Ga and 0.350 for ⁶⁷Zn, from PySCF's table. An atom's spin is that within its own sphere, so the atoms' spins add up to less than one, and H's small sphere holds only about 37% of a neutral H atom's. The spread is the share of the atoms over which the spin lies, by the participation ratio of their spins' sizes. The pattern's standard deviation is that in field of all the ESR lines together, resolved splittings included, from the couplings of all the cell's In, Ga and H, taken as those isotopes, over all directions, at a g of 2 and in a much greater field. It isn't one line's width, and where one nucleus gives most of it, ESR may see separate lines. In, Ga and Zn count as bonded to O within 2.65, 2.35 and 2.5 Å, and to H within 2.45, 2.2 and 2.25, and H to O within 1.3. Such a form is almost never the stable one, and many sites have none. Of about 2,100, 99% lay over the mean of the two neighbouring charges in HSE06, and a neutral H atom by 1.7 to 3.2 eV. In eight small radicals in r²SCAN, each element's largest principal values were on average within 3% of those of PySCF with all electrons. In another, whose spin lies in a p orbital of O, r²SCAN's isotropic part there was 50% too large, and HSE06's 4%. At a Zn with spin in its d shell, the core's term that is left out can exceed the isotropic coupling. In six defects' cells in r²SCAN, four k-points moved the largest isotropic coupling by at most 3%, though in three the gap closed, so a larger cell, which wasn't tried, might not hold the electron so. LAK's and HSE06's values are at r²SCAN's structure, and would differ at their own. No second code has repeated a film. Against the largest principal values at ten nuclei, of interstitial Zn in ZnSe, H in CaF₂, muonium in MgO and the radicals ZnH, GaO and InO, HSE06's median miss was 5%, with eight within 30%, which passes our bars of 15% and three quarters. r²SCAN's was 5%, and LAK's 6%. But the only Ga and In among them, in GaO and InO, were 46 and 68% too small in HSE06, 30 and 44% in r²SCAN, and 10 and 12% in LAK. We found no measured coupling of a vacancy, or in a film."], "members": [{"r²SCAN": -66.0, "LAK": -68.0, "HSE06": -60.0}, {"r²SCAN": -40.0, "LAK": -45.0, "HSE06": -39.0}, {"member": "cell 2, site 90, Zn 51 (4 O and 1 H)", "note": "Its form relaxes to another structure in HSE06, and ionises.", "r²SCAN": -66.0, "LAK": -65.0, "HSE06": -73.0}, {"member": "cell 4, site 108, Zn 69 (4 O and 1 H)", "note": "Its form relaxes to another structure in HSE06, and ionises.", "r²SCAN": -37.0, "LAK": -39.0, "HSE06": -30.0}, {"note": "Its form relaxes to another structure in HSE06, and ionises.", "r²SCAN": -39.0, "LAK": -38.0, "HSE06": -40.0}, {"member": "cell 4, site 98, Zn 53 (4 O and 1 H)", "r²SCAN": -47.0, "LAK": -47.0, "HSE06": -43.0}, {"r²SCAN": -44.0, "LAK": -45.0, "HSE06": -53.0}, {"note": "Its form relaxes to another structure in HSE06, and ionises.", "r²SCAN": -59.0, "LAK": -60.0, "HSE06": -67.0}, {"r²SCAN": -13.0, "LAK": -17.0, "HSE06": -9.0}, {"member": "cell 6, site 91, Zn 71 (4 O and 1 H)", "r²SCAN": -60.0, "LAK": -64.0, "HSE06": -48.0}, {"note": "Its form relaxes to another structure in HSE06, and ionises.", "r²SCAN": -40.0, "LAK": -40.0, "HSE06": -34.0}, {"member": "cell 8, site 156, Zn 69 (4 O and 1 H)", "note": "Its form relaxes to another structure in HSE06, and ionises.", "r²SCAN": -63.0, "LAK": -65.0, "HSE06": -62.0}], "agreement": {"margin": 10.0, "all methods": {"on_each_member's_sign": {"agree": 11, "disagree": 0, "too_close_to_tell": 1}, "on_each_pair's_order": {"agree": 35, "disagree": 0, "too_close_to_tell": 31}}, "LAK against r²SCAN": {"on_each_member's_sign": {"disagree": 0}, "on_each_pair's_order": {"agree": 41, "disagree": 0, "too_close_to_tell": 25}, "mean_difference": -1.58, "mean_absolute_difference_as_percent_of_the_mean_size": 4.0, "mean_absolute_difference_in_changes_between_members_as_percent_of_their_mean_size": 13.1}, "HSE06 against r²SCAN": {"on_each_member's_sign": {"agree": 11, "disagree": 0, "too_close_to_tell": 1}, "on_each_pair's_order": {"agree": 35, "disagree": 0, "too_close_to_tell": 31}, "mean_difference": 1.33, "mean_absolute_difference_as_percent_of_the_mean_size": 11.5, "mean_absolute_difference_in_changes_between_members_as_percent_of_their_mean_size": 43.0}}}]}